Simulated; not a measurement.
{"formula": "Ag3Sn", "space_group": "Pmm2", "property": "optical response and colour of a metal", "method": {"name": "r²SCAN", "program": "dft", "known_error": "In our tests on 21 metals, its reflectance near 633 nm missed the measured one by 4 percentage points in the median, but by 19 to 28 in copper, TiN and AuAl₂, and in an earlier test by 38 in VN."}, "notes": ["The spectrum is that of independent particles, without local fields or spin–orbit coupling. The free electrons' damping isn't calculated, but taken as 0.1 eV. The transitions between bands are smeared by 0.1 eV, and their lifetimes, which would smooth peaks and dips, are left out.", "A reflectance is a flat surface's at normal incidence, and the colour is that of its mirror reflection in daylight. They and ε are means over polarisations. The film is free-standing and has that mean ε, and the sunlight is AM1.5G. The sphere is far smaller than the wavelength, and a value for a range is a mean over photon energy.", "r²SCAN puts the filled d bands of Ag too high, so any transitions from them begin too low, in a true metal by some tenths of an eV.", "The lowest plasmon is taken as the first energy at which ε₁ rises through zero with an ε₂ under 2, or under 5 if that zero is sharp. The strongest peak of energy loss can lie far higher. Over 8 eV ε₁ often grazes zero, so the plasmon can be many eV wide, and another zero could have counted. Its energy hasn't been tested against measurement.", "The remaining notes are on the crystal's structure and ground state.", "r²SCAN puts grey tin, the reference for Sn, about 0.1 eV per atom too far below white tin, the metal (against the real difference in Mehl et al., arXiv:2010.07168). So a metal's formation energy can be about 0.1 eV too high for each Sn atom, as our fit to measured intermetallics also finds, with a wide scatter. That changes its energy above the hull only where elemental Sn is a competing phase."], "caution": "The crystal's structure or ground state is in some doubt; see the notes after the results.", "values": {"unscreened_plasma_energy_of_free_electrons_eV": 7.39, "least_unscreened_plasma_energy_over_polarisations_eV": 7.01, "polarisation_of_plasmon_and_onset": "along a", "lowest_plasmon_eV": 10.71, "interband_onset_eV": null, "reflectance_percent": {"450 nm": 68, "550 nm": 74, "633 nm": 74, "650 nm": 73}, "permittivity_at_633_nm": {"ε1": -14, "ε2": 18}, "interband_ε2": {"0.5 eV": 54, "0.75 eV": 56, "1 eV": 43, "1.25 eV": 22, "1.5 eV": 16, "2 eV": 17, "3 eV": 8.2, "5 eV": 4.1}, "plasmonic_quality_−ε1/ε2_at_633_nm": 0.8, "colour_CIELAB": {"L*": 89, "a*": -1, "b*": 5, "C*": 5}, "sunlight_absorbed_by_an_opaque_piece_percent": 23, "daylight_through_a_10_nm_film_percent": 25, "width_of_hyperbolic_range_eV": 0.0, "absorption_of_a_small_sphere_in_water_um2_per_um3": {"400 to 700 nm": 16, "700 to 1350 nm": 3.2}, "mean_interband_ε2_from_800_to_2500_nm": 38}, "structure": {"cell": {"a": 3.108, "b": 4.725, "c": 5.191}, "sites": [["Ag", "1a", 0, 0, 0], ["Ag", "1b", 0, 0.5, 0.3232], ["Ag", "1c", 0.5, 0, 0.4845], ["Sn", "1d", 0.5, 0.5, 0.8214]], "relaxed_in": "r²SCAN", "starting_structure": "a calculated one from the Alexandria database"}, "ground_state": {"method": "r²SCAN", "program": "dft", "energy_above_hull_meV_per_atom": 67, "magnetic_order": "none"}, "notes_on_the_results": {"notes": ["The free electrons' plasma energy is 7.39 eV (7.8 along a, 7.3 along b and 7.0 along c). The plasmon is given for light polarised along a, where the crystal conducts best. That polarisation's ε₁ first rises through zero at 9.08 eV, but with an ε₂ of 2.0 that is too damped to count as a plasmon. With such a loss a zero counts only if its width is under a fifth of its energy, and this one's width is more than that energy. The lowest zero that is sharp, or has little loss, is the plasmon at 10.71 eV.", "Up to 8 eV, the mean ε₂ of the transitions between bands has a local peak of 56 at 0.7 eV. For light polarised along a, the ε₂ of the transitions between bands is already over 1 at 0.3 eV, the lowest energy that is looked at, so no onset is given. A clear window, in which it stays under 1 just above the plasmon, is looked for only where the plasmon lies under 5 eV.", "At 633 nm, by axis, ε is −24 + 7.4i along a, −13 + 19i along b and −6.4 + 28i along c. Depending on the polarisation, it reflects 89% along a, 69% along b and 63% along c, a contrast of 26 points.", "The absorption of a small sphere of it in water has no strong, clear peak between 0.5 and 5 eV, but rises to 119 μm² per μm³ by 5 eV. The sphere's plasmon needs ε₁ near −3.5 and a small ε₂.", "The remaining notes are on the crystal's structure and ground state.", "Another structure of this formula, one built by analogy in space group Cmcm, lies 49 meV per atom below the crystal.", "Another structure of this formula, a measured one (COD 9011118) in space group Pmmn, lies 47 meV per atom below the crystal."]}, "run_times": {"this_property": ["r²SCAN single point with independent-particle optics (4 atoms, 720 k-points, 23 empty bands): 22 min on 4 vCPUs (AMD EPYC)."]}}